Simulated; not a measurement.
{"formula": "Ca2AgSn8", "space_group": "P4/mmm", "property": "plasma frequency and Fermi velocity", "method": {"name": "r²SCAN", "program": "The DFT code and BoltzTraP2 26.3.1", "known_error": "In our tests on 28 metals, its plasma frequencies missed the measured ones by 13% in the median and were mostly too high, most of all in the magnets Fe and FeSn, at 1.7 and 2.6 times the measured."}, "notes": ["BoltzTraP2 interpolated the bands from 8526 irreducible k-points. The sums over the Fermi surface are at 300 K, without spin–orbit coupling. The plasma frequency is Drude's, unscreened. All electrons are taken to have one mean free path λ, which isn't calculated. Correlations that make electrons heavier are left out.", "The remaining notes are on the crystal's structure and ground state.", "r²SCAN puts grey tin, the reference for Sn, about 0.1 eV per atom too far below white tin, the metal (against the real difference in Mehl et al., arXiv:2010.07168). So a metal's formation energy can be about 0.1 eV too high for each Sn atom, as our fit to measured intermetallics also finds, with a wide scatter. That changes its energy above the hull only where elemental Sn is a competing phase."], "structure": {"cell": {"a": 4.753, "c": 12.946}, "sites": [["Ca", "2g", 0, 0, 0.3205], ["Ag", "1a", 0, 0, 0], ["Sn", "2e", 0, 0.5, 0.5], ["Sn", "2h", 0.5, 0.5, 0.3142], ["Sn", "4i", 0, 0.5, 0.1323]], "relaxed_in": "r²SCAN", "starting_structure": "a calculated one from the Alexandria database"}, "values": {"plasma_frequency_eV": 5.3, "rms_fermi_velocity_1e5_m_per_s": 8.08, "resistivity_times_mean_free_path_1e-16_ohm_m2": 15.4, "lowest_plasma_frequency_eV": 4.78, "highest_plasma_frequency_eV": 6.21, "resistivity_times_mean_free_path_along_best_axis_1e-16_ohm_m2": 11.5, "resistivity_times_mean_free_path_along_worst_axis_1e-16_ohm_m2": 18.4}, "ground_state": {"method": "r²SCAN", "program": "dft", "energy_above_hull_meV_per_atom": 122, "magnetic_order": "none"}, "notes_on_the_results": {"notes": ["The plasma frequency is 4.78 eV in the ab plane and 6.21 along c, with a root mean square of 5.30. On their own k-mesh, these sums have 0.44 states per eV and atom at the Fermi level.", "The resistivity times λ is 18.4 × 10⁻¹⁶ Ω m² in the ab plane and 11.5 along c, with a harmonic mean of 15.4."]}, "run_times": {"this_property": ["r²SCAN single point with band energies (11 atoms, 144 k-points, bands at 40 k-points): 24 s on 4 vCPUs (AMD EPYC).", "r²SCAN single point with band energies, 17 runs (11 atoms, 144 k-points): from 11 s (bands at 84 k-points) to 82 s (bands at 1,705 k-points) on 16 vCPUs (AMD EPYC), summing to 13 min.", "BoltzTraP2, band interpolation and Boltzmann transport, 6 runs (11 atoms): from 5 s (5 bands, 40 irreducible k-points) to 1.8 min (6 bands, 3,150 irreducible k-points) on 4 vCPUs (AMD EPYC), summing to 2.6 min.", "BoltzTraP2, band interpolation and Boltzmann transport (11 atoms, 6 bands, 8,526 irreducible k-points): 6.2 min on 32 vCPUs (AMD EPYC).", "Together these used 7.0 vCPU-hours."]}}